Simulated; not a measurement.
{"formula": "Zr2NbZn", "space_group": "P4/mmm", "property": "Bader charges", "method": {"name": "r²SCAN, with Bader's analysis of the density", "program": "our DFT code", "known_error": "In our tests on over 100 crystals, our DFT code's and VASP's mean charges of an element differed by 0.01 e in the median, and by about 0.3 e at most, in perchlorates, where our DFT code's match a calculation with all the electrons."}, "notes": ["A Bader charge is not an oxidation state: in a salt it's usually smaller, and in an alloy it also counts how the atoms share the space.", "Our own script averages the atoms' charges, and gives any maximum of the density on a bond between two like atoms of a non-metal or metalloid to those atoms.", "Electrons between the atoms, as in an electride, count as an atom's unless the density has a maximum there."], "values": {"mean_charges_e": {"Zr": 0.86, "Nb": -0.68, "Zn": -1.05}, "mean_basin_volumes_Å3": {"Zr": 17.3, "Nb": 22.5, "Zn": 20.5}}, "structure": {"cell": {"a": 3.464, "c": 6.461}, "sites": [["Zr", "2g", 0, 0, 0.2509], ["Nb", "1c", 0.5, 0.5, 0], ["Zn", "1d", 0.5, 0.5, 0.5]], "relaxed_in": "r²SCAN", "starting_structure": "a calculated one from the Alexandria database"}, "ground_state": {"method": "r²SCAN", "program": "our DFT code", "energy_above_hull_meV_per_atom": 55, "magnetic_order": "none"}, "run_times": {"this_property": ["Our DFT code, r²SCAN single point with Bader charges (4 atoms, 2,700 k-points): 16 s on 4 vCPUs (AMD EPYC)."]}}